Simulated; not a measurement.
{"formula": "CsCoPu2S4", "space_group": "Cmcm", "property": "relaxed structure and formation energy", "method": {"name": "r²SCAN", "program": "dft", "known_error": "On compounds of Pa to Cm in our tests, with or without rVV10, it missed over 50 measured formation enthalpies by 0.07 to 0.08 eV per atom and 147 volumes by 2.2% on average."}, "notes": ["A learned potential took the relaxation's first steps, and DFT finished it. No distortion of lower symmetry was looked for, except any that an order of spins or orbitals brings, so the crystal may be unstable against one.", "The values with spin–orbit coupling rest on a further run, with no atom moved and the spins started along c. All the others leave it out. With Pa to Cm we haven't tested the coupling's effect on the formation energy against measurement, and it can differ much between functionals and between programs.", "The hull is built from a list of measured and predicted phases of these elements, in the same method. Most of those were relaxed by a learned potential and then loosely by DFT, which in a few left the potential's cell as it was.", "In our tests the cohesive energies of 22 transition metals missed by 0.4 eV per atom on average, and a compound carries its elements' errors in proportion.", "In our tests the cohesive energies of Th to Cm missed by up to 1 eV per atom.", "The density takes Pu's mass number as 244.", "The states at the Fermi level are averaged over about 0.1 eV.", "A label such as S1 counts that element's sites, in the structure's order.", "Our list of phases has no other structure of this formula, so none was compared.", "A partly filled 5f shell has several states in r²SCAN, and a calculation can end in one that is up to 0.1 eV per atom above the lowest, with another gap and another ranking of the magnetic orders. In our tests, r²SCAN's volumes for metals with moments on plutonium ran from 6% too small to 10% too large.", "The moments on plutonium are the spins alone, without the orbital moment, which opposes the spin and is usually as large or larger. The real moments on plutonium, and their order, may be quite different, and in many such metals they vanish. With five 5f electrons plutonium's real moment is about 1 μB at most, and with six it is zero, so a larger spin here doesn't mean a larger real moment.", "Plutonium has no stable isotope, so this crystal is radioactive.", "Without a U, r²SCAN can turn an insulating sulfide or selenide with moments into a metal, as r²SCAN did GaV₄S₈ in our tests, though most such metals had no gap in HSE06 either.", "r²SCAN can give a metal moments that are too large, or that the real one lacks, and can choose the wrong order.", "r²SCAN puts the magnetic metals Cr, Fe and Co too low in energy beside many of their compounds, so this crystal's energy above the hull may be too high."], "caution": "Some of these results are doubtful; see the notes after them.", "structure": {"cell": {"a": 4.055, "b": 14.46, "c": 13.829}, "sites": [["Cs", "4c", 0, 0.1055, 0.25], ["Co", "4c", 0, 0.8378, 0.25], ["Pu", "8f", 0, 0.3666, 0.0559], ["S", "4a", 0, 0, 0], ["S", "4c", 0, 0.4155, 0.25], ["S", "8f", 0, 0.2529, 0.6104]], "relaxed_in": "r²SCAN", "before_relaxation": {"source": "a calculated one from the Alexandria database", "left_out_as_compressed": true, "compared_with": "the relaxed cell, which is over 3% larger"}}, "values": {"formation_energy_eV_per_atom": -1.705, "energy_above_hull_meV_per_atom": 16, "cohesive_energy_eV_per_atom": 4.67, "band_gap_eV": 0.0, "states_at_fermi_level_per_eV_per_atom": 0.28, "unenhanced_sommerfeld_coefficient_mJ_per_K2_per_mol_of_atoms": 0.67, "density_g_per_cm3": 6.62, "volume_Å3_per_atom": 25.34, "magnetic_order": "antiferromagnetic", "kind_of_order_is_decided_in_this_method": true, "net_moment_μB_per_formula_unit": 0.0, "formation_energy_with_spin_orbit_eV_per_atom": -1.678, "band_gap_with_spin_orbit_eV": 0.0, "states_at_fermi_level_with_spin_orbit_per_eV_per_atom": 0.29, "dimensions_of_bonding": 3, "is_polar": false, "nearest_neighbours_Å": {"Co–S": 2.32, "Pu–S": 2.77, "Cs–S": 3.41}, "neighbours": {"Cs": "8 S (2 at 3.41, 4 at 3.47 and 2 at 3.78 Å) [1 more S at 4.48 Å]", "Co": "4 S (2 at 2.32 and 2 at 2.33 Å) [CoS₄ tetrahedron, angles 106 to 122°]", "Pu": "6 S at 2.77 to 2.90 Å [PuS₆ octahedron, angles 82 to 100°]", "S1": "4 Pu at 2.90 Å and 2 Cs at 3.78 Å", "S2": "2 Co at 2.32 Å (122° apart), 2 Pu at 2.78 Å and 2 Cs at 3.41 Å", "S3": "1 Co at 2.33 Å, 3 Pu (2 at 2.77 and 1 at 2.83 Å) and 2 Cs at 3.47 Å"}, "shortest_distances_of_other_pairs_Å": {"Co–Pu": 3.39, "Cs–Co": 3.87}, "lowest_mixture_of_other_formulas": [{"formula": "CsPuS2", "space_group": "R-3m", "share_of_atoms": 0.5, "formation_energy_eV_per_atom": -1.96, "structure_is_by_analogy": true}, {"formula": "Pu2S3", "space_group": "Pnma", "share_of_atoms": 0.312, "formation_energy_eV_per_atom": -2.167, "structure_is_by_analogy": true}, {"formula": "CoS", "space_group": "F-43m", "share_of_atoms": 0.125, "formation_energy_eV_per_atom": -0.51, "structure_is_from": "our own calculations"}, {"formula": "Co", "share_of_atoms": 0.062}], "energy_above_that_mixture_meV_per_atom": 16}, "notes_on_the_results": {"notes": ["Through its 4 S, Co shares edges with 4 Pu, and corners with 2 Co (Co–S–Co 122°) and 2 Pu. Through its 6 S, Pu shares edges with 2 Co and 5 Pu, and corners with 1 Co and 3 Pu (Pu–S–Pu 151 to 180°). That count leaves out Cs.", "The formation energy is relative to bcc Cs, ferromagnetic fcc Co (lower in r²SCAN than its usual form), distorted δ-Pu (not its usual form, antiferromagnetic in r²SCAN, unlike the real metal) and orthorhombic S₈.", "It has no gap, as the valence and conduction bands overlap, by at least 0.32 eV. DFT can miss strong correlation in the 5f bands of plutonium, so the real states at the Fermi level may be quite different.", "With spin–orbit coupling it has no gap, as the valence and conduction bands overlap by at least 0.29 eV. Without it there is none, as they overlap by at least 0.32 eV. The two overlaps come from different k-points, so a change in them needn't all be the coupling's."]}, "run_times": {"relaxation_and_ground_state": ["The learned potential PET-OMat, first guess at the structure, which DFT may not use (16 atoms): 6 s on 4 vCPUs (AMD EPYC).", "r²SCAN single point (16 atoms, 24 k-points, spin-polarised): 90 s on 4 vCPUs (Intel Xeon).", "r²SCAN single point, 31 runs (spin-polarised): from 38 s (32 atoms, 40 k-points, light settings) to 6.8 min (32 atoms, 48 k-points, light settings) on 16 vCPUs, summing to 74 min.", "r²SCAN relaxation, 3 runs (spin-polarised): from 4.8 min (32 atoms, 48 k-points, 7 steps) to 6.9 min (32 atoms, 48 k-points, 6 steps) on 16 vCPUs, summing to 18 min.", "r²SCAN single point with band energies, 2 runs (32 atoms, 120 k-points, spin-polarised): 90 s (bands at 8 k-points) and 6.9 min (bands at 61 k-points) on 16 vCPUs.", "r²SCAN single point with density of states (32 atoms, 24 k-points, 192-point k-mesh for the density of states, spin-polarised): 2.6 min on 16 vCPUs (Intel Xeon).", "r²SCAN+SOC single point with density of states (32 atoms, 24 k-points, 192-point k-mesh for the density of states): 50 min on 16 vCPUs (Intel Xeon).", "r²SCAN+SOC single point with band energies (32 atoms, 24 k-points, bands at 10 k-points): 35 min on 16 vCPUs (Intel Xeon).", "Together these used 50 vCPU-hours."]}}